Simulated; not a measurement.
{"material": "amorphous SiO₂/largely crystalline HfO₂ with an oxide layer of 50% C and 50% Y", "family": "dipole layers between amorphous silica and largely crystalline hafnia", "design": {"dopant": "Y", "codopant": "C", "share": 50}, "added_cations_1e14_per_cm2": {"C": 3.63, "Y": 3.63}, "method": "Learned potentials made this structure. NEP89 quenched the two films, and PET-MAD relaxed them, and then, with every mass set to 25 u, melted the middle of the stack at 5000 K, held it at 3200 K for 4.5 ps, cooled it to 1400 K in 9 ps and then to 100 K, and relaxed it. r²SCAN at 500 eV (PAW, Γ point, dipole correction) then relaxed it for up to 12 steps, towards 0.12 eV/Å. Atoms tagged 0 stayed where the potentials put them, and those tagged 2 moved as one body. The undoped stacks' and crystalline oxides' values were calculated beforehand in the DFT code, with the same PAW files. A threshold shift is the vacuum step of a blank, which is the same stack with a layer of HfO₂, less this stack's. In trials with C alone, no chain of bonds joined the silica to the hafnia in 12 of 16 cells. The shift of such a cell is that of two separate faces with the oxide between them, and not of a bonded gate stack. About half of the carbon was free CO₂.", "check_against_measurements": "This method missed its check: for six elements, differences between mean shifts were 0.32 V off, where 0.25 was allowed and predicting no change gives 0.44. That supports a large change's direction, and not its size. The other quantities are unchecked. No measured shift was compared for C. Measured with Y alone, in other stacks: −0.14 V for 0.1 nm of its oxide, and −0.22 V for 0.7 nm (Zheng et al., IEEE Transactions on Electron Devices, 2022).", "limits": "There is no silicon channel, gate metal or fixed charge, and the layer was put at the interface by hand. The potentials have no explicit long-range electrostatics. PET-MAD's energies favour large dipoles more than r²SCAN's do, so it probably exaggerates differences between layers. The slab's free faces can set its gap. The melt's height is fixed by an assumed volume for each oxide, which the added thickness mostly repeats.", "note": "This is one small glass. Its step scatters from glass to glass by 0.6 to 1.2 V, depending on the layer, so only the mean of many is a prediction. A state's shares are as the DFT code divides it among the atoms, and another division would give other shares.", "zero_of_the_shifts": "The blank only adds HfO₂ to HfO₂, which should shift nothing, yet its vacuum step lies 0.26 ± 0.05 V from that of the stack with no layer, for an unknown cause. So the zero of these shifts is unsure by about that much, and those from the blank were mostly more negative than the measured ones.", "threshold_shift_of_all_cells_V": {"mean": -0.481, "standard_error": 0.088, "cells": 124, "mean_from_the_stack_with_no_layer": -0.215}, "r2SCAN": {"vacuum_step_hafnia_less_silica_eV": -0.59, "slab_gap_eV": 4.489, "highest_filled_state_shares": {"O": 0.95, "Si": 0.0, "Hf": 0.05, "Y": 0.0, "C": 0.0}, "lowest_empty_state_shares": {"O": 0.39, "Si": 0.0, "Hf": 0.6, "Y": 0.0, "C": 0.0}, "threshold_shift_V": -0.806, "largest_force_left_eV_per_angstrom": 2.817, "dopants": {"C": {"effective_coordination_number": 2.23, "oxygen_bond_angstrom": 1.202, "share_of_its_oxygens_on_Si": 0.0, "share_of_its_oxygens_on_Hf": 0.22}, "Y": {"effective_coordination_number": 4.68, "oxygen_bond_angstrom": 2.218, "share_of_its_oxygens_on_Si": 0.44, "share_of_its_oxygens_on_Hf": 0.56}}, "Si_O_Si_bridges": 44, "oxygens_on_one_Si": 8, "O_O_bonds": 0}, "structure_from_the_learned_potentials": {"cell_angstrom": [10.5, 10.5, 30.0], "elements": "O O Si O Si O O O O O Si Si O O O O O O O Si O O Si O O O O O Si O O O O Si O Si O Si O O Si O O O Si O O O Si O Si Si Si Si Si O O O O O O O O O Si Si Si Si O Si O Si O O O Hf O O O O O O O Hf Hf O O O O O Hf Hf O O O O O O Hf Hf O O Hf O Hf O O Hf Hf O Hf Hf O O Hf O Hf O O Hf O O O O O O Hf O Hf O O Hf O O O Hf O Hf Hf O O Hf Hf O O O O Y O Y Y C O O C O O O C C O O Y O O O", "tags": "1110110010000111110001001100101010111010100110110100000000110000011111112122121211122221112122111121111112211221122212222121222211221112112221121111111111111111111111", "positions_angstrom": [[1.582, 1.726, 10.544], [10.218, 4.619, 9.604], [1.169, 0.712, 9.343], [2.556, 7.418, 8.81], [0.534, 2.789, 14.718], [5.619, 2.339, 11.438], [2.048, 0.667, 7.983], [3.734, 3.728, 6.049], [1.286, 9.669, 9.899], [0.396, 8.59, 7.765], [4.088, 7.032, 8.46], [5.14, 9.681, 6.931], [4.251, 5.845, 7.372], [0.916, 2.173, 13.208], [7.405, 8.752, 12.818], [7.457, 3.735, 12.686], [0.296, 7.24, 10.012], [0.804, 5.471, 11.817], [7.866, 5.01, 7.66], [4.957, 4.532, 6.734], [5.914, 10.472, 8.132], [8.284, 10.414, 9.342], [1.022, 4.642, 8.623], [4.654, 8.32, 7.67], [5.629, 0.062, 12.605], [6.367, 9.1, 10.36], [7.579, 8.41, 7.961], [7.849, 2.363, 8.4], [7.089, 3.044, 11.28], [9.134, 9.117, 5.889], [9.813, 3.85, 14.845], [1.551, 3.405, 7.711], [7.03, 4.131, 10.069], [1.189, 8.236, 9.114], [10.095, 7.156, 14.906], [10.164, 5.881, 10.669], [4.859, 8.124, 12.1], [7.139, 3.821, 8.48], [3.392, 5.97, 11.95], [9.204, 5.132, 5.517], [2.261, 4.999, 11.311], [6.347, 9.361, 5.855], [3.873, 10.435, 6.258], [2.26, 4.891, 9.692], [6.125, 9.162, 11.981], [7.524, 7.031, 5.774], [5.946, 5.766, 12.21], [10.236, 1.364, 8.985], [2.306, 0.413, 6.399], [3.28, 1.074, 12.275], [7.704, 5.474, 6.112], [7.001, 9.549, 8.955], [0.225, 5.644, 5.905], [2.143, 3.384, 6.169], [7.676, 8.526, 6.336], [5.615, 3.677, 7.951], [6.231, 4.824, 5.705], [2.024, 1.841, 5.666], [4.845, 6.638, 9.848], [8.304, 2.012, 10.906], [0.423, 7.21, 5.449], [0.58, 5.734, 7.499], [1.295, 9.807, 5.734], [1.266, 4.502, 5.34], [0.193, 8.676, 6.174], [4.819, 6.648, 11.477], [6.865, 5.07, 13.379], [8.692, 1.451, 9.43], [8.823, 6.244, 11.373], [4.845, 1.458, 12.6], [4.745, 2.303, 13.956], [2.033, 2.064, 12.047], [9.193, 6.789, 22.825], [9.288, 5.143, 19.041], [7.443, 9.542, 24.598], [5.696, 8.253, 24.219], [7.371, 8.583, 16.75], [2.197, 4.269, 22.635], [3.838, 0.218, 21.051], [3.947, 1.859, 24.657], [4.297, 5.581, 20.966], [3.755, 8.248, 20.338], [0.442, 0.153, 21.06], [9.199, 3.01, 24.223], [0.444, 0.425, 23.124], [5.701, 4.261, 22.638], [0.449, 1.859, 24.652], [7.479, 10.313, 20.909], [7.122, 2.512, 17.525], [9.233, 0.271, 18.838], [9.194, 8.254, 24.217], [9.376, 9.471, 20.485], [3.94, 9.543, 24.593], [7.444, 7.101, 24.645], [2.682, 3.604, 12.061], [0.453, 5.599, 17.137], [4.098, 2.926, 20.136], [6.07, 7.743, 19.47], [7.445, 5.67, 23.119], [7.434, 1.303, 18.99], [7.48, 2.835, 20.338], [3.944, 4.532, 16.494], [5.493, 9.529, 20.444], [9.013, 7.788, 19.24], [4.172, 6.614, 19.266], [3.942, 7.103, 24.645], [3.945, 4.298, 24.59], [2.271, 2.121, 20.063], [9.372, 3.952, 20.625], [0.44, 9.544, 24.589], [3.943, 5.672, 23.119], [9.413, 5.598, 15.745], [7.422, 5.447, 20.902], [7.449, 1.857, 24.66], [3.945, 0.425, 23.131], [0.446, 4.3, 24.586], [2.1, 4.402, 17.244], [5.699, 9.512, 22.64], [2.196, 6.792, 22.821], [5.699, 3.007, 24.225], [2.198, 1.539, 22.836], [5.808, 0.222, 18.945], [5.694, 6.785, 22.828], [0.423, 2.802, 20.449], [2.192, 9.515, 22.635], [9.197, 4.264, 22.635], [2.198, 3.011, 24.221], [5.698, 1.536, 22.843], [2.102, 9.394, 20.531], [2.113, 0.355, 19.131], [9.196, 1.54, 22.839], [7.446, 0.422, 23.132], [5.708, 5.173, 18.79], [7.019, 0.58, 15.326], [0.64, 9.028, 12.94], [2.194, 8.255, 24.214], [0.269, 5.498, 21.003], [5.638, 4.049, 20.58], [0.444, 5.674, 23.113], [7.449, 4.298, 24.593], [9.189, 9.515, 22.638], [7.575, 6.377, 19.038], [0.39, 6.513, 19.306], [0.445, 7.104, 24.641], [2.355, 5.657, 18.902], [1.531, 8.312, 18.497], [5.863, 4.738, 14.608], [0.674, 0.474, 17.452], [8.537, 1.112, 13.661], [6.156, 4.23, 16.77], [3.792, 4.135, 14.254], [8.384, 9.079, 16.53], [2.596, 8.275, 13.929], [3.475, 7.792, 17.518], [2.41, 8.485, 17.493], [1.836, 3.706, 15.208], [7.752, 5.773, 17.021], [9.413, 9.57, 16.29], [1.621, 8.652, 13.46], [7.771, 0.852, 14.486], [0.512, 8.122, 20.679], [0.37, 1.56, 15.722], [9.083, 7.561, 13.052], [2.12, 9.361, 16.642], [1.834, 2.69, 18.15], [8.018, 5.937, 14.066]]}, "structure_after_r2SCAN": {"cell_angstrom": [10.5, 10.5, 30.0], "elements": "O O Si O Si O O O O O Si Si O O O O O O O Si O O Si O O O O O Si O O O O Si O Si O Si O O Si O O O Si O O O Si O Si Si Si Si Si O O O O O O O O O Si Si Si Si O Si O Si O O O Hf O O O O O O O Hf Hf O O O O O Hf Hf O O O O O O Hf Hf O O Hf O Hf O O Hf Hf O Hf Hf O O Hf O Hf O O Hf O O O O O O Hf O Hf O O Hf O O O Hf O Hf Hf O O Hf Hf O O O O Y O Y Y C O O C O O O C C O O Y O O O", "tags": "1110110010000111110001001100101010111010100110110100000000110000011111112122121211122221112122111121111112211221122212222121222211221112112221121111111111111111111111", "positions_angstrom": [[1.686, 1.728, 10.449], [10.256, 4.602, 9.639], [1.178, 0.694, 9.327], [2.556, 7.418, 8.81], [0.7, 2.496, 14.582], [5.761, 2.28, 11.402], [2.048, 0.667, 7.983], [3.734, 3.728, 6.049], [1.276, 9.663, 9.907], [0.396, 8.59, 7.765], [4.088, 7.032, 8.46], [5.14, 9.681, 6.931], [4.251, 5.845, 7.372], [1.073, 1.952, 13.064], [7.532, 8.619, 12.783], [7.573, 3.701, 12.663], [0.324, 7.222, 10.015], [0.944, 5.439, 11.802], [7.866, 5.01, 7.66], [4.957, 4.532, 6.734], [5.914, 10.472, 8.132], [8.283, 10.422, 9.327], [1.022, 4.642, 8.623], [4.654, 8.32, 7.67], [5.806, 0.014, 12.624], [6.402, 9.081, 10.366], [7.579, 8.41, 7.961], [7.849, 2.363, 8.4], [7.195, 3.034, 11.256], [9.134, 9.117, 5.889], [9.928, 3.506, 14.653], [1.551, 3.405, 7.711], [7.083, 4.137, 10.064], [1.189, 8.236, 9.114], [10.291, 6.861, 14.968], [10.252, 5.858, 10.714], [4.95, 8.072, 12.136], [7.139, 3.821, 8.48], [3.521, 5.902, 11.879], [9.204, 5.132, 5.517], [2.376, 4.942, 11.258], [6.347, 9.361, 5.855], [3.873, 10.435, 6.258], [2.309, 4.874, 9.642], [6.234, 9.096, 12.004], [7.524, 7.031, 5.774], [6.088, 5.749, 12.132], [10.256, 1.354, 8.952], [2.306, 0.413, 6.399], [3.481, 1.012, 12.114], [7.704, 5.474, 6.112], [7.001, 9.549, 8.955], [0.225, 5.644, 5.905], [2.143, 3.384, 6.169], [7.676, 8.526, 6.336], [5.615, 3.677, 7.951], [6.231, 4.824, 5.705], [2.024, 1.841, 5.666], [4.903, 6.656, 9.815], [8.42, 2.024, 10.889], [0.423, 7.21, 5.449], [0.58, 5.734, 7.499], [1.295, 9.807, 5.734], [1.266, 4.502, 5.34], [0.193, 8.676, 6.174], [4.929, 6.626, 11.442], [6.974, 5.052, 13.328], [8.72, 1.449, 9.405], [8.955, 6.226, 11.485], [5.004, 1.404, 12.575], [4.848, 2.274, 13.906], [2.213, 1.974, 11.94], [9.417, 6.076, 22.572], [9.482, 4.504, 18.803], [7.668, 8.828, 24.345], [5.92, 7.54, 23.966], [7.655, 8.282, 16.635], [2.422, 3.556, 22.382], [4.046, -0.441, 20.788], [4.171, 1.146, 24.404], [4.536, 4.92, 20.705], [3.971, 7.583, 20.078], [0.681, -0.487, 20.798], [9.424, 2.297, 23.97], [0.669, -0.288, 22.871], [5.925, 3.548, 22.385], [0.673, 1.146, 24.399], [7.701, 9.666, 20.651], [7.258, 1.918, 17.357], [9.458, -0.335, 18.569], [9.418, 7.54, 23.964], [9.606, 8.852, 20.225], [4.165, 8.83, 24.34], [7.669, 6.388, 24.392], [2.797, 3.538, 11.983], [0.63, 5.092, 16.986], [4.339, 2.273, 19.87], [6.282, 7.102, 19.226], [7.669, 4.957, 22.865], [7.634, 0.653, 18.757], [7.697, 2.16, 20.123], [4.112, 4.151, 16.413], [5.708, 8.866, 20.187], [9.202, 7.163, 19.034], [4.398, 5.953, 19.022], [4.166, 6.39, 24.391], [4.169, 3.585, 24.337], [2.508, 1.463, 19.864], [9.585, 3.29, 20.37], [0.665, 8.831, 24.336], [4.168, 4.959, 22.865], [9.593, 5.208, 15.637], [7.638, 4.778, 20.678], [7.673, 1.144, 24.406], [4.17, -0.288, 22.878], [0.671, 3.587, 24.333], [2.275, 3.868, 17.119], [5.923, 8.798, 22.387], [2.42, 6.078, 22.568], [5.924, 2.294, 23.972], [2.422, 0.826, 22.583], [6.032, -0.458, 18.681], [5.919, 6.072, 22.575], [0.638, 2.157, 20.184], [2.417, 8.802, 22.382], [9.422, 3.551, 22.382], [2.422, 2.298, 23.968], [5.922, 0.823, 22.59], [2.328, 8.75, 20.264], [2.341, -0.256, 18.872], [9.42, 0.826, 22.586], [7.671, -0.291, 22.878], [5.955, 4.512, 18.555], [7.458, 0.62, 14.832], [1.423, 8.126, 13.232], [2.418, 7.542, 23.961], [0.465, 4.83, 20.761], [5.874, 3.381, 20.334], [0.668, 4.961, 22.86], [7.674, 3.584, 24.34], [9.413, 8.801, 22.385], [7.78, 5.728, 18.838], [0.569, 5.912, 19.11], [0.67, 6.391, 24.387], [2.531, 5.085, 18.746], [1.696, 7.737, 18.248], [5.954, 4.692, 14.522], [0.926, 0.01, 17.232], [9.165, 0.502, 13.231], [6.322, 3.636, 16.51], [3.881, 4.154, 14.184], [8.603, 8.832, 16.276], [2.611, 6.52, 14.509], [3.636, 7.195, 17.28], [2.582, 7.907, 17.26], [1.98, 3.437, 15.056], [7.92, 5.212, 16.823], [9.54, 9.402, 15.869], [1.979, 7.334, 13.908], [8.3, 0.566, 14.022], [0.724, 7.492, 20.462], [0.58, 1.252, 15.574], [9.268, 7.509, 13.169], [2.314, 8.807, 16.412], [2.082, 2.098, 17.938], [8.161, 5.854, 14.038]]}, "run_times": ["melt and quench of 2 cells with the learned potential PET-MAD, 64 runs (166 atoms): 2,106 to 6,745 s each on 4 vCPUs (AMD EPYC, Intel Xeon).", "r²SCAN relaxation, 125 runs (166 atoms): 161 to 999 s each on 16 vCPUs (AMD EPYC, Intel Xeon).", "HSE06 single point, 4 runs (166 atoms): 435 to 1,223 s each on 16 vCPUs (AMD EPYC, Intel Xeon)."]}